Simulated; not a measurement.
{"formula": "Ag2ZnSiS4", "space_group": "Pc", "property": "shifts of the vibrations at Γ with pressure", "method": {"name": "harmonic modes at Γ, from force constants by perturbation theory in r²SCAN, in cells with 2% less and more volume, with the shape and atoms relaxed", "program": "The DFT code, with our own scripts for the modes and their slopes", "known_error": "In our tests on 14 insulators without moments, half of 62 measured slopes, all under 10 cm⁻¹ per GPa, were met within 0.4, and nine in ten within 1.1."}, "notes": ["A Grüneisen parameter is −d ln ν/d ln V, and a slope is that times the frequency over the bulk modulus, both at zero pressure and 0 K.", "Under 50 cm⁻¹ neither a Grüneisen parameter nor a slope counts as a value, since a small error in the forces can change them much.", "In our tests, two codes' Grüneisen parameters differed by up to 0.15 for lines above 170 cm⁻¹, and mostly by up to 0.4 for those from 90 to 150, and none under 90 was compared. For a line near 90 cm⁻¹ that pressure softens fast, they were −5.9 and −4.4.", "Polar modes are taken at their transverse frequencies.", "The cell's angles change too, so the axes' changes needn't add up to the volume's.", "The remaining notes are on the crystal's structure and ground state.", "r²SCAN puts Cu's and Ag's filled d levels too high, so such a compound's gap is typically 0.6 to 1.1 eV too narrow, and can close."], "values": {"highest_mode_slope_cm-1_per_GPa": 7.0, "highest_mode_gruneisen_parameter": 0.9, "least_gruneisen_parameter_of_modes_from_50_cm-1": 0.1, "modes": [{"frequency_cm-1": 34, "symmetry": "A″", "allowed_in": "Raman and infrared", "gruneisen_parameter": null, "slope_cm-1_per_GPa": null, "kinetic_energy_and_motion": "Ag 85%"}, {"frequency_cm-1": 36, "symmetry": "A′", "allowed_in": "Raman and infrared", "gruneisen_parameter": null, "slope_cm-1_per_GPa": null, "kinetic_energy_and_motion": "Ag 81%"}, {"frequency_cm-1": 40, "symmetry": "A″", "allowed_in": "Raman and infrared", "gruneisen_parameter": null, "slope_cm-1_per_GPa": null, "kinetic_energy_and_motion": "Ag 78%"}, {"frequency_cm-1": 44, "symmetry": "A′", "allowed_in": "Raman and infrared", "gruneisen_parameter": null, "slope_cm-1_per_GPa": null, "kinetic_energy_and_motion": "Ag 88%"}, {"frequency_cm-1": 50, "symmetry": "A′", "allowed_in": "Raman and infrared", "gruneisen_parameter": null, "slope_cm-1_per_GPa": null, "kinetic_energy_and_motion": "Ag 87%"}, {"frequency_cm-1": 53, "symmetry": "A″", "allowed_in": "Raman and infrared", "gruneisen_parameter": 0.1, "slope_cm-1_per_GPa": 0.1, "kinetic_energy_and_motion": "Ag 76%"}, {"frequency_cm-1": 63, "symmetry": "A″", "allowed_in": "Raman and infrared", "gruneisen_parameter": 1.1, "slope_cm-1_per_GPa": 1.1, "kinetic_energy_and_motion": "Ag 83%"}, {"frequency_cm-1": 64, "symmetry": "A′", "allowed_in": "Raman and infrared", "gruneisen_parameter": 1.1, "slope_cm-1_per_GPa": 1.0, "kinetic_energy_and_motion": "Ag 84%"}, {"frequency_cm-1": 64, "symmetry": "A″", "allowed_in": "Raman and infrared", "gruneisen_parameter": 0.8, "slope_cm-1_per_GPa": 0.7, "kinetic_energy_and_motion": "Ag 89%"}, {"frequency_cm-1": 81, "symmetry": "A″", "allowed_in": "Raman and infrared", "gruneisen_parameter": 1.4, "slope_cm-1_per_GPa": 1.7, "kinetic_energy_and_motion": "Ag 47%, Zn 33%"}, {"frequency_cm-1": 92, "symmetry": "A′", "allowed_in": "Raman and infrared", "gruneisen_parameter": 1.0, "slope_cm-1_per_GPa": 1.3, "kinetic_energy_and_motion": "Zn 50%, Ag 28%, S 16%"}, {"frequency_cm-1": 96, "symmetry": "A′", "allowed_in": "Raman and infrared", "gruneisen_parameter": 1.8, "slope_cm-1_per_GPa": 2.6, "kinetic_energy_and_motion": "Ag 47%, Zn 30%, S 16%"}, {"frequency_cm-1": 103, "symmetry": "A″", "allowed_in": "Raman and infrared", "gruneisen_parameter": 0.5, "slope_cm-1_per_GPa": 0.7, "kinetic_energy_and_motion": "Zn 68%, S 20%"}, {"frequency_cm-1": 104, "symmetry": "A′", "allowed_in": "Raman and infrared", "gruneisen_parameter": 1.3, "slope_cm-1_per_GPa": 2.0, "kinetic_energy_and_motion": "Zn 52%, Ag 29%"}, {"frequency_cm-1": 122, "symmetry": "A″", "allowed_in": "Raman and infrared", "gruneisen_parameter": 1.1, "slope_cm-1_per_GPa": 2.0, "kinetic_energy_and_motion": "Zn 55%, Ag 30%"}, {"frequency_cm-1": 158, "symmetry": "A′", "allowed_in": "Raman and infrared", "gruneisen_parameter": 1.8, "slope_cm-1_per_GPa": 4.2, "kinetic_energy_and_motion": "S 48%, Zn 25%, Si 16%"}, {"frequency_cm-1": 160, "symmetry": "A″", "allowed_in": "Raman and infrared", "gruneisen_parameter": 2.0, "slope_cm-1_per_GPa": 4.7, "kinetic_energy_and_motion": "S 61%, Si 24%"}, {"frequency_cm-1": 164, "symmetry": "A″", "allowed_in": "Raman and infrared", "gruneisen_parameter": 1.6, "slope_cm-1_per_GPa": 3.9, "kinetic_energy_and_motion": "S 55%, Zn 28%"}, {"frequency_cm-1": 182, "symmetry": "A′", "allowed_in": "Raman and infrared", "gruneisen_parameter": 1.68, "slope_cm-1_per_GPa": 4.6, "kinetic_energy_and_motion": "S 43%, Zn 28%, Si 16%"}, {"frequency_cm-1": 189, "symmetry": "A′", "allowed_in": "Raman and infrared", "gruneisen_parameter": 1.66, "slope_cm-1_per_GPa": 4.7, "kinetic_energy_and_motion": "S 57%, Si 17%, Zn 17%"}, {"frequency_cm-1": 194, "symmetry": "A′", "allowed_in": "Raman and infrared", "gruneisen_parameter": 1.58, "slope_cm-1_per_GPa": 4.6, "kinetic_energy_and_motion": "S 89%"}, {"frequency_cm-1": 202, "symmetry": "A″", "allowed_in": "Raman and infrared", "gruneisen_parameter": 1.71, "slope_cm-1_per_GPa": 5.2, "kinetic_energy_and_motion": "S 57%, Si 20%"}, {"frequency_cm-1": 210, "symmetry": "A″", "allowed_in": "Raman and infrared", "gruneisen_parameter": 1.71, "slope_cm-1_per_GPa": 5.4, "kinetic_energy_and_motion": "S 86%"}, {"frequency_cm-1": 221, "symmetry": "A″", "allowed_in": "Raman and infrared", "gruneisen_parameter": 1.68, "slope_cm-1_per_GPa": 5.6, "kinetic_energy_and_motion": "S 85%"}, {"frequency_cm-1": 227, "symmetry": "A′", "allowed_in": "Raman and infrared", "gruneisen_parameter": 1.81, "slope_cm-1_per_GPa": 6.1, "kinetic_energy_and_motion": "S 84%"}, {"frequency_cm-1": 239, "symmetry": "A″", "allowed_in": "Raman and infrared", "gruneisen_parameter": 1.6, "slope_cm-1_per_GPa": 5.7, "kinetic_energy_and_motion": "S 89%"}, {"frequency_cm-1": 242, "symmetry": "A′", "allowed_in": "Raman and infrared", "gruneisen_parameter": 1.5, "slope_cm-1_per_GPa": 5.4, "kinetic_energy_and_motion": "S 93%"}, {"frequency_cm-1": 251, "symmetry": "A″", "allowed_in": "Raman and infrared", "gruneisen_parameter": 1.34, "slope_cm-1_per_GPa": 5.0, "kinetic_energy_and_motion": "S 83%"}, {"frequency_cm-1": 256, "symmetry": "A′", "allowed_in": "Raman and infrared", "gruneisen_parameter": 1.23, "slope_cm-1_per_GPa": 4.7, "kinetic_energy_and_motion": "S 85%"}, {"frequency_cm-1": 267, "symmetry": "A″", "allowed_in": "Raman and infrared", "gruneisen_parameter": 1.2, "slope_cm-1_per_GPa": 4.8, "kinetic_energy_and_motion": "S 82%"}, {"frequency_cm-1": 270, "symmetry": "A′", "allowed_in": "Raman and infrared", "gruneisen_parameter": 1.33, "slope_cm-1_per_GPa": 5.4, "kinetic_energy_and_motion": "S 96%"}, {"frequency_cm-1": 303, "symmetry": "A″", "allowed_in": "Raman and infrared", "gruneisen_parameter": 1.47, "slope_cm-1_per_GPa": 6.7, "kinetic_energy_and_motion": "S 83%"}, {"frequency_cm-1": 306, "symmetry": "A′", "allowed_in": "Raman and infrared", "gruneisen_parameter": 1.38, "slope_cm-1_per_GPa": 6.3, "kinetic_energy_and_motion": "S 84%"}, {"frequency_cm-1": 307, "symmetry": "A″", "allowed_in": "Raman and infrared", "gruneisen_parameter": 1.13, "slope_cm-1_per_GPa": 5.2, "kinetic_energy_and_motion": "S 89%"}, {"frequency_cm-1": 310, "symmetry": "A′", "allowed_in": "Raman and infrared", "gruneisen_parameter": 1.27, "slope_cm-1_per_GPa": 5.9, "kinetic_energy_and_motion": "S 80%"}, {"frequency_cm-1": 318, "symmetry": "A′", "allowed_in": "Raman and infrared", "gruneisen_parameter": 1.17, "slope_cm-1_per_GPa": 5.6, "kinetic_energy_and_motion": "S 80%"}, {"frequency_cm-1": 325, "symmetry": "A″", "allowed_in": "Raman and infrared", "gruneisen_parameter": 1.23, "slope_cm-1_per_GPa": 6.0, "kinetic_energy_and_motion": "S 86%"}, {"frequency_cm-1": 395, "symmetry": "A″", "allowed_in": "Raman and infrared", "gruneisen_parameter": 0.96, "slope_cm-1_per_GPa": 5.7, "kinetic_energy_and_motion": "S 98%"}, {"frequency_cm-1": 398, "symmetry": "A′", "allowed_in": "Raman and infrared", "gruneisen_parameter": 0.93, "slope_cm-1_per_GPa": 5.6, "kinetic_energy_and_motion": "S 100%"}, {"frequency_cm-1": 484, "symmetry": "A′", "allowed_in": "Raman and infrared", "gruneisen_parameter": 1.02, "slope_cm-1_per_GPa": 7.4, "kinetic_energy_and_motion": "Si 61%, S 39%; stretches Si–S"}, {"frequency_cm-1": 493, "symmetry": "A′", "allowed_in": "Raman and infrared", "gruneisen_parameter": 1.09, "slope_cm-1_per_GPa": 8.1, "kinetic_energy_and_motion": "Si 60%, S 40%; stretches Si–S"}, {"frequency_cm-1": 501, "symmetry": "A″", "allowed_in": "Raman and infrared", "gruneisen_parameter": 1.0, "slope_cm-1_per_GPa": 7.5, "kinetic_energy_and_motion": "Si 61%, S 39%; stretches Si–S"}, {"frequency_cm-1": 502, "symmetry": "A′", "allowed_in": "Raman and infrared", "gruneisen_parameter": 0.99, "slope_cm-1_per_GPa": 7.5, "kinetic_energy_and_motion": "Si 62%, S 38%; stretches Si–S"}, {"frequency_cm-1": 512, "symmetry": "A″", "allowed_in": "Raman and infrared", "gruneisen_parameter": 1.0, "slope_cm-1_per_GPa": 7.7, "kinetic_energy_and_motion": "Si 63%, S 37%; stretches Si–S"}, {"frequency_cm-1": 516, "symmetry": "A″", "allowed_in": "Raman and infrared", "gruneisen_parameter": 0.9, "slope_cm-1_per_GPa": 7.0, "kinetic_energy_and_motion": "Si 62%, S 38%; stretches Si–S"}], "bulk_modulus_GPa": 67, "percent_change_of_axes_for_1_percent_of_volume": {"a": 0.25, "b": 0.39, "c": 0.34}}, "structure": {"cell": {"a": 6.427, "b": 6.553, "c": 10.163, "beta": 128.8}, "sites": [["Ag", "2a", 0, 0.1536, 0], ["Ag", "2a", 0.234, 0.3205, 0.7475], ["Zn", "2a", 0.7418, 0.3142, 0.242], ["Si", "2a", 0.4979, 0.184, 0.4951], ["S", "2a", 0.1529, 0.1994, 0.4816], ["S", "2a", 0.4096, 0.3156, 0.2733], ["S", "2a", 0.6124, 0.1265, 0.0075], ["S", "2a", 0.8166, 0.3406, 0.7188]], "relaxed_in": "r²SCAN", "starting_structure": "a calculated one from the Materials Project"}, "ground_state": {"method": "r²SCAN", "program": "dft", "energy_above_hull_meV_per_atom": 0, "magnetic_order": "none"}, "notes_on_the_results": {"notes": ["A separate calculation of its harmonic spectrum, by frozen waves, found no imaginary mode at its own wavevectors."]}, "run_times": {"this_property": ["r²SCAN relaxation in a fixed cell, 9 runs (16 atoms, 120 k-points): from 17 s (2 steps) to 37 s (5 steps) on 16 vCPUs (AMD EPYC), summing to 4.2 min.", "r²SCAN DFPT Γ-point phonons with their ground state, 3 runs (16 atoms, 48 k-points): 56 to 60 s each on 16 vCPUs (AMD EPYC), summing to 2.9 min.", "Together these used 1.9 vCPU-hours."]}}